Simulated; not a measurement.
{"formula": "YCo4Au3O12", "space_group": "Im-3", "property": "band gap", "method": {"name": "HSE06, without phonons or spin–orbit coupling, but for the values that name the coupling", "program": "dft", "known_error": "In our tests on eight compounds of Cr, Fe, Co or Ni without moments, HSE06's gap was always wider than the measured one, by 0.5 to 2.3 eV, about as much as it lay above plain r²SCAN's."}, "notes": ["If this gap lies between the filled and the empty d levels of Co, HSE06 may overstate it, since in pyrite it sets such levels over 1 eV farther apart than GW does (Zhang and Jiang, 2021, Front. Chem. 9, 747972).", "HSE06's band edges were sought on its k-mesh, at points where the ground state's bands lie at or near their edges, and where its own levels pointed to a narrower gap. So a place that symmetry doesn't fix is usually taken from those bands, and is only rough.", "Coordinates of k are in the reciprocal axes of the conventional cell."], "structure": {"cell": {"a": 7.317}, "sites": [["Y", "2a", 0, 0, 0], ["Co", "8c", 0.25, 0.25, 0.25], ["Au", "6b", 0, 0.5, 0.5], ["O", "24g", 0, 0.1765, 0.2913]], "relaxed_in": "r²SCAN+U (U = 2.3 eV on Co)", "starting_structure": "a calculated one from the Open Quantum Materials Database"}, "values": {"band_gap_eV": 2.8, "gap_type": "indirect, but nearly direct", "valence_top_at": "near k = (0.33, 0, 0)", "conduction_bottom_at": "Γ", "least_direct_gap_eV": 2.83, "least_direct_gap_at": "near k = (0.18, 0, 0)", "band_gap_with_spin_orbit_eV": 2.8}, "ground_state": {"method": "r²SCAN+U", "program": "dft", "energy_above_hull_meV_per_atom": 12, "band_gap_eV": 1.45, "band_gap_with_spin_orbit_eV": 1.44, "magnetic_order": "none"}, "notes_on_the_results": {"notes": ["At their nearest, the two edges' k-points lie 0.29 Å⁻¹ apart.", "Spin–orbit coupling doesn't change the gap in r²SCAN on this structure, and so is taken not to change HSE06's."]}, "run_times": {"this_property": ["HSE06 single point with band energies (20 atoms, 96 k-points, bands at 6 k-points): 45 s on 16 vCPUs (AMD EPYC).", "r²SCAN single point, 2 runs (20 atoms): 8 s (4×4×4 k-mesh) and 11 s (6×6×6 k-mesh) on 4 vCPUs (AMD EPYC).", "r²SCAN single point with band energies (20 atoms, 5×5×5 k-mesh, bands at 59 k-points): 6 s on 16 vCPUs (AMD EPYC).", "r²SCAN single point with band energies (20 atoms, 5×5×5 k-mesh, bands at 2 k-points): 10 s on 4 vCPUs (AMD EPYC).", "r²SCAN+SOC single point with band energies (20 atoms, 5×5×5 k-mesh, with a search for the band edges over many further k-points): 15 s on 16 vCPUs (AMD EPYC).", "Together these used 20 vCPU-minutes.", "Of these, the runs added for a hybrid functional (methods run: HSE06) used 12 vCPU-minutes.", "Of these, the runs added for a study of the band edges with spin–orbit coupling (methods run: r²SCAN, r²SCAN+SOC) used 7.5 vCPU-minutes.", "A calculation may also rest on runs that weren't added for it."]}}